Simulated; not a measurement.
{"formula": "Sr2Mg3H10", "space_group": "C2/m", "property": "band gap", "method": {"name": "HSE06, without phonons or spin–orbit coupling, but for the values that name the coupling", "program": "dft", "known_error": "In our tests on 150 semiconductors to which it gave 1 to 4 eV, HSE06 missed the measured gap by 0.3 eV on average, and was up to about 1 eV too narrow in ionic ones."}, "notes": ["HSE06's band edges were sought on its k-mesh, at points where the ground state's bands lie at or near their edges, and where its own levels pointed to a narrower gap. So a place that symmetry doesn't fix is usually taken from those bands, and is only rough.", "Coordinates of k are in the reciprocal axes of the conventional cell."], "values": {"band_gap_eV": 3.87, "gap_type": "indirect", "valence_top_at": "near k = (1, 0.3, 0)", "conduction_bottom_at": "zone-boundary point k = (1, 0, −0.5)", "least_direct_gap_eV": 4.17, "least_direct_gap_at": "near k = (1, 0.4, 0)", "band_gap_with_spin_orbit_eV": 3.87}, "structure": {"cell": {"a": 17.508, "b": 5.68, "c": 7.419, "beta": 111.31}, "sites": [["Sr", "4i", 0.1161, 0, 0.7211], ["Sr", "4i", 0.2196, 0, 0.3145], ["Mg", "4g", 0, 0.2428, 0], ["Mg", "4i", 0.3251, 0, 0.9805], ["Mg", "4i", 0.4247, 0, 0.5515], ["H", "4e", 0.25, 0.25, 0], ["H", "4h", 0, 0.2695, 0.5], ["H", "4i", 0.0157, 0, 0.1886], ["H", "4i", 0.262, 0, 0.7124], ["H", "4i", 0.3645, 0, 0.2574], ["H", "4i", 0.4791, 0, 0.8224], ["H", "8j", 0.1134, 0.2291, 0.0277], ["H", "8j", 0.1534, 0.2561, 0.4825]], "relaxed_in": "r²SCAN", "starting_structure": "a calculated one from the Materials Project"}, "ground_state": {"method": "r²SCAN", "program": "dft", "energy_above_hull_meV_per_atom": 1, "band_gap_eV": 3.44, "magnetic_order": "none"}, "notes_on_the_results": {"notes": ["Spin–orbit coupling doesn't change the gap in r²SCAN on this structure, and so is taken not to change HSE06's."]}, "run_times": {"this_property": ["HSE06 single point with band energies (30 atoms, 16 k-points, bands at 6 k-points): 26 s on 16 vCPUs (AMD EPYC).", "r²SCAN+SOC single point with band energies (30 atoms, 36 k-points, with a search for the band edges over many further k-points): 16 s on 16 vCPUs (AMD EPYC).", "Together these used 11 vCPU-minutes.", "Of these, the runs added for a study of the band edges with spin–orbit coupling (methods run: r²SCAN+SOC) used 4.3 vCPU-minutes.", "A calculation may also rest on runs that weren't added for it."]}}